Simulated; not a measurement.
{"formula": "Cs2RbGaO3", "space_group": "C2/m", "property": "elastic stiffness", "method": {"name": "r²SCAN, from the stresses under small strains with the atoms relaxed, at 0 K", "program": "dft", "known_error": "In our tests of r²SCAN on semiconductors and insulators without moments, the bulk modulus was typically 6% from the measured one (167 crystals), and the shear modulus 4%, mostly too high (57)."}, "notes": ["The remaining notes are on the crystal's structure and ground state.", "The gap in r²SCAN is typically 20 to 30% too narrow, by our tests."], "caution": "Some of these results are doubtful; see the notes after them.", "values": {"bulk_modulus_GPa": null, "shear_modulus_GPa": null, "young_modulus_GPa": null, "poisson_ratio": null, "elastically_stable": null, "elastic_constants_GPa": null, "density_g_per_cm3": 4.97}, "structure": {"cell": {"a": 7.41, "b": 11.827, "c": 7.432, "beta": 105.67}, "sites": [["Cs", "4g", 0, 0.2343, 0], ["Cs", "4i", 0.1364, 0, 0.3442], ["Rb", "4h", 0, 0.2862, 0.5], ["Ga", "4i", 0.3543, 0, 0.8368], ["O", "4i", 0.3756, 0, 0.1011], ["O", "8j", 0.2449, 0.1286, 0.7142]], "relaxed_in": "r²SCAN", "starting_structure": "a calculated one, made by putting other elements into a structure from the Materials Project or the Crystallography Open Database and relaxing it with the learned potential PET-OMat"}, "ground_state": {"method": "r²SCAN", "program": "dft", "energy_above_hull_meV_per_atom": 10, "magnetic_order": "none"}, "notes_on_the_results": {"notes": ["A strain of about 1% moves atoms by up to 0.20 Å, too far for the stresses to be taken as linear in it, so there are no reliable elastic constants. The crystal is very soft along that motion, or unstable. Atoms of the site O1, counting that element's sites in the structure's order, move furthest, one of them roughly along b, under the strain ε₂ = +1%, ε₄ = −1.5% (x along a and y in the plane of a and b).", "A linear fit to the stresses all the same gives, in GPa, C₁₁ = 56.2, C₁₂ = 17.0, C₁₃ = 43.0, C₂₂ = 50.0, C₂₃ = 20.8, C₃₃ = 55.7, C₄₄ = −5.3, C₅₅ = 18.2, C₆₆ = 1.0, C₁₅ = −2.7, C₂₅ = 5.4, C₃₅ = 6.1, C₄₆ = 22.4 (atoms relaxed under strains of about 1%, x along a and y in the plane of a and b). By those the crystal would be mechanically unstable, but such a fit can't show that it is. These numbers may be far off, and don't count as results."]}, "run_times": {"this_property": ["r²SCAN relaxation in a fixed cell for the elastic constants, 8 runs (14 atoms, 64 k-points): from 12 s (5 steps) to 34 s (7 steps) on 16 vCPUs, summing to 2.6 min."]}}